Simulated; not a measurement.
{"formula": "Y2Ir4GaSi3", "space_group": "P-4m2", "property": "optical response and colour of a metal", "method": {"name": "r²SCAN", "program": "dft", "known_error": "In our tests on 21 metals, its reflectance near 633 nm missed the measured one by 4 percentage points in the median, but by 19 to 28 in copper, TiN and AuAl₂, and in an earlier test by 38 in VN."}, "notes": ["The spectrum is that of independent particles, without local fields or spin–orbit coupling. The free electrons' damping isn't calculated, but taken as 0.1 eV. The transitions between bands are smeared by 0.1 eV, and their lifetimes, which would smooth peaks and dips, are left out.", "A reflectance is a flat surface's at normal incidence, and the colour is that of its mirror reflection in daylight. They and ε are means over polarisations. The film is free-standing and has that mean ε, and the sunlight is AM1.5G. The sphere is far smaller than the wavelength, and a value for a range is a mean over photon energy.", "The lowest plasmon is taken as the first energy at which ε₁ rises through zero with an ε₂ under 2, or under 5 if that zero is sharp. The strongest peak of energy loss can lie far higher. Over 8 eV ε₁ often grazes zero, so the plasmon can be many eV wide, and another zero could have counted. Its energy hasn't been tested against measurement."], "structure": {"cell": {"a": 4.115, "c": 9.936}, "sites": [["Y", "2g", 0, 0.5, 0.2513], ["Ir", "1a", 0, 0, 0], ["Ir", "1b", 0.5, 0.5, 0], ["Ir", "2g", 0, 0.5, 0.6365], ["Ga", "1c", 0.5, 0.5, 0.5], ["Si", "1d", 0, 0, 0.5], ["Si", "2g", 0, 0.5, 0.8717]], "relaxed_in": "r²SCAN", "starting_structure": "a calculated one from the Alexandria database"}, "values": {"unscreened_plasma_energy_of_free_electrons_eV": 3.97, "least_unscreened_plasma_energy_over_polarisations_eV": 2.88, "polarisation_of_plasmon_and_onset": "across c", "lowest_plasmon_eV": 19.34, "interband_onset_eV": null, "reflectance_percent": {"450 nm": 49, "550 nm": 50, "633 nm": 55, "650 nm": 54}, "permittivity_at_633_nm": {"ε1": -1.1, "ε2": 20}, "interband_ε2": {"0.5 eV": 51, "0.75 eV": 31, "1 eV": 36, "1.25 eV": 23, "1.5 eV": 20, "2 eV": 18, "3 eV": 11, "5 eV": 8.1}, "plasmonic_quality_−ε1/ε2_at_633_nm": 0.06, "colour_CIELAB": {"L*": 77, "a*": 2, "b*": 2, "C*": 3}, "sunlight_absorbed_by_an_opaque_piece_percent": 45, "daylight_through_a_10_nm_film_percent": 27, "width_of_hyperbolic_range_eV": 0.0, "absorption_of_a_small_sphere_in_water_um2_per_um3": {"400 to 700 nm": 17, "700 to 1350 nm": 6.2}, "mean_interband_ε2_from_800_to_2500_nm": 30}, "ground_state": {"method": "r²SCAN", "program": "dft", "energy_above_hull_meV_per_atom": 9, "magnetic_order": "none"}, "notes_on_the_results": {"notes": ["The free electrons' plasma energy is 3.97 eV (4.4 across c and 2.9 along c). The plasmon is given for light polarised across c, where the crystal conducts best. That polarisation's ε₁ first rises through zero at 1.24 eV, but with an ε₂ of 17 that is too damped to count as a plasmon. The lowest zero that is sharp, or has little loss, is the plasmon at 19.34 eV.", "For light polarised across c, the ε₂ of the transitions between bands is already over 1 at 0.3 eV, the lowest energy that is looked at, so no onset is given. A clear window, in which it stays under 1 just above the plasmon, is looked for only where the plasmon lies under 5 eV.", "At 633 nm, by axis, ε is 4.0 + 18i across c and −11 + 22i along c. Depending on the polarisation, it reflects 49% across c and 67% along c, a contrast of 18 points.", "The absorption of a small sphere of it in water has no strong, clear peak between 0.5 and 5 eV, but rises to 47 μm² per μm³ by 5 eV. The sphere's plasmon needs ε₁ near −3.5 and a small ε₂.", "From 1.24 eV to 2.57 eV, ε₁ is negative for one polarisation and positive for another, and that is the widest of several such stretches. But to count as hyperbolic it has to be larger in size than ε₂ in both, and no such range is 0.05 eV wide. Within that stretch it comes nearest at 1.44 eV, where ε is 5.5 + 17i across c and −8.3 + 25i along c."]}, "run_times": {"this_property": ["r²SCAN single point with independent-particle optics (10 atoms, 384 k-points, 192-point k-mesh for the optics, 142 bands, k·p interpolation between the k-points): 1.8 min on 4 vCPUs (AMD EPYC)."]}}